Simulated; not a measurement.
{"film": "amorphous InGaZnO₄ (cooled at 3 K/ps)", "defect": "an oxygen vacancy", "method": "Plane-wave PAW DFT in VASP 6.6.1, with the potentials In_d, Ga_d_GW, Zn, O and H, at 450 eV, in a periodic amorphous cell of about 72 metal atoms, made self-consistent at the one k-point (¼, ¼, ¼). Each run begins with a rough one in PBEsol, which in a charged cell gives a BRMIX warning, as it starts from neutral atoms. Every run is a single point at a structure that r²SCAN relaxed in our DFT code, in a cell that a learned potential had quenched. A defect's structure is a minimum from a search about one site. It needn't be the lowest there, nor its charge the stable one. The cell has one defect for about 100 O, and a uniform background cancels any charge. Its O are matched to the perfect film's by the least movement, which also names any vacant site, and a distance from the defect is from the nearest of that site and its H. r²SCAN and LAK are meta-GGAs, and HSE06 is a screened hybrid. A quadrupole coupling, as NMR sees it, is C_Q = eQV_zz/h, where V_zz is the largest principal value in size of the electric field gradient at the nucleus, with the atoms at rest and no spin. η is that tensor's asymmetry, from 0 to 1, and near 1 the sign of C_Q means little. Q is 2.85783 for ²H, −25.58 for ¹⁷O, 772 for ¹¹⁵In, 107 for ⁷¹Ga and 122 for ⁶⁷Zn, in mb (Pyykkö, Mol. Phys. 116, 1328, 2018), the last good to 8%. The cores are frozen, so their polarisation is left out. The atoms described are any H, any hydroxyl's O, the nearest metal to any H on metal and, where electrons are trapped, the nearby metal or pair of metals whose spheres gain most s electrons in r²SCAN. Beside an H, those must also match the metals that hold the electrons in our DFT code. If that leaves no O or no metal, the most changed one is added, which is that within 4 Å whose 1s level the defect moves most, up or down. In, Ga and Zn count as bonded to O within 2.65, 2.35 and 2.5 Å, and to H within 2.45, 2.2 and 2.25, and H to O within 1.3.", "film's_making": "The film is modelled by 8 cubic, periodic and stoichiometric cells of 168 atoms, with no surface and no hydrogen of their own. A learned potential cooled each from a melt, at 3 K/ps from 1,900 to 700 K, at no pressure. r²SCAN relaxed the cells to zero pressure, though a cube keeps a shear stress of about 1 GPa, and aged them: it put a vacancy (neutral, and +2) or a proton at each O, or a hydride beside each metal atom, relaxed, undid that and relaxed again, and kept any form that was over 0.04 eV lower with no O–O or metal–metal bond. A wider search can still find lower ones. A sputtered or ALD film isn't made so, and its structure may differ.", "known_errors": "Against PySCF's r²SCAN with all electrons in 11 small molecules, the gradients at In, Ga and Zn were on average 10 to 12% too small with the usual potentials, and 2 to 4% with semicore ones, which free the next s and p shells. With either they were about 4% too small at O, and 3% too large at H. In four cells of amorphous InGaZnO₄, semicore potentials raised In's by 10%, Ga's by 9% and Zn's by 4%. No value here is corrected for that. In five defects' cells with the usual potentials, a cutoff of 600 eV or four k-points moved an element's in r²SCAN by under 1% on average. No larger cell was tried, and no second code has repeated a film.", "lab_check": "Against seven measured couplings of Zn, Ga and O in crystalline oxides and hydroxides, r²SCAN's median miss was 20%, which misses our bar of 15%, LAK's 20% and HSE06's 18%. r²SCAN's were 20 to 26% too small at three Ga, 43% at the one Zn, and up to 17% too large at three O. With semicore potentials, which we tried afterwards, its median miss was 18%. We found none at In or H, or in a film.", "series": "Quadrupole couplings: oxygen vacancies in amorphous InGaZnO₄ (cooled at 3 K/ps)", "cell": {"name": "cell 3, site 115", "atoms_with_no_defect": "In24 Ga24 Zn24 O96", "side_Å": 12.85, "film's_density_g/cm³": 5.88}, "charge": "+2", "metals_about_the_vacant_site_in_the_perfect_film": "GaZn2", "atoms_within_4_Å_of_the_defect_or_described_below,_by_their_numbers_in_this_cell,_xyz_in_Å": "the vacant site: 0.00 0.00 0.00; O 157: -1.80 0.67 0.23; Ga 38: -0.45 1.77 0.76; Zn 50: 1.73 0.26 -1.19; O 163: 0.64 1.87 -0.78; O 138: 1.04 1.46 1.82; Zn 66: -1.62 -2.15 0.30; O 85: 2.77 -0.22 0.45; O 165: -1.04 0.47 -2.79; O 153: 1.40 -1.12 -2.50; Ga 25: 1.79 -0.05 2.54; O 79: -1.39 -2.29 -1.61; Ga 32: -0.40 -1.31 -2.81; In 18: -2.81 0.66 -1.55; O 113: -2.28 -1.46 1.97; O 86: 1.70 -1.90 2.35; Ga 40: 2.85 -2.04 0.90; In 21: -0.17 2.63 -2.48; O 119: -0.29 -3.58 0.51; Zn 62: -3.43 -0.04 1.23; O 144: -1.40 2.95 1.85; O 128: 0.32 -0.08 3.80", "about_this_form": ["This form is a minimum in r²SCAN, but not in HSE06. Relaxing it in HSE06 in our DFT code led to another structure, with a move of 0.8 Å and a formation energy about 0.5 eV lower. All values here, HSE06's included, are at r²SCAN's structure.", "A wider search in r²SCAN has since found a lower form at this site and charge.", "The film doesn't go back once this defect is undone, so its changes include a lasting rearrangement."], "nuclei": [{"nucleus": "¹⁷O of atom 153", "is": "the most changed O within 4 Å", "neighbours_(and_how_many_O_each_metal_has)": "Ga at 1.84 Å (4 O), Zn at 1.94 Å (4 O), In at 2.14 Å (6 O)", "from_the_defect_Å": 3.08, "in_the_perfect_film": "Ga at 1.82 Å (4 O), Zn at 2.04 Å (4 O), In at 2.14 Å (6 O), Zn at 2.24 Å (4 O)", "moved_from_there_Å": 0.29, "in_the_perfect_film_in_r²SCAN": {"C_Q_MHz": 2.31, "η": 0.69}, "C_Q_MHz": {"r²SCAN": 4.35, "LAK": 3.97, "HSE06": 4.59}, "η": {"r²SCAN": 0.35, "LAK": 0.37, "HSE06": 0.35}}, {"nucleus": "⁷¹Ga of atom 32", "is": "the most changed metal within 4 Å", "neighbours": "O at 1.84, 1.84, 1.86 and 1.90 Å; nearest metal Zn at 3.08 Å", "from_the_defect_Å": 3.13, "in_the_perfect_film": "O at 1.81, 1.82, 1.87 and 1.90 Å; nearest metal In at 2.89 Å", "moved_from_there_Å": 0.37, "in_the_perfect_film_in_r²SCAN": {"C_Q_MHz": 16.7, "η": 0.05}, "C_Q_MHz": {"r²SCAN": -10.5, "LAK": -10.5, "HSE06": -11.1}, "η": {"r²SCAN": 0.94, "LAK": 0.94, "HSE06": 0.94}}], "other_atoms_within_4_Å": {"columns": "the atom (and its neighbours), its distance from the defect in Å, C_Q in MHz in the perfect film in r²SCAN, the same here in r²SCAN, LAK and HSE06, and η here in r²SCAN", "rows": ["O 157 (InGaZn, was InGa2Zn) 1.93 3.45 -4.16 -3.94 -4.36 0.97", "Ga 38 (4 O, was 5 O) 1.98 -7.5 29.1 29.0 30.1 0.18", "Zn 50 (4 O) 2.12 28.6 14.5 14.9 14.9 0.98", "O 163 (InGaZn) 2.12 4.35 4.83 4.50 5.01 0.31", "O 138 (Ga2Zn, was InGa2Zn) 2.56 3.89 6.09 5.83 6.21 0.37", "Zn 66 (4 O) 2.71 39.2 32.9 33.6 33.6 0.76", "O 85 (Ga2Zn2) 2.82 2.46 -2.71 -2.51 -2.89 0.47", "O 165 (In3Ga) 3.01 -2.87 -2.22 -2.11 -2.28 0.72", "Ga 25 (5 O) 3.11 -15.6 -19.8 -19.9 -20.6 0.86", "O 79 (InGaZn, was In2GaZn) 3.13 4.71 -4.06 -3.77 -4.24 0.79", "In 18 (5 O) 3.28 -125 413 408 435 0.62", "O 113 (In2Zn2) 3.35 2.33 -2.36 -2.15 -2.51 0.89", "O 86 (Ga2Zn) 3.47 3.18 4.80 4.48 4.99 0.44", "Ga 40 (4 O) 3.62 -21.0 -21.8 -21.8 -22.8 0.25", "In 21 (5 O) 3.62 -319 -287 -285 -303 0.41", "O 119 (In2Zn) 3.63 5.61 4.81 4.48 4.99 0.68", "Zn 62 (4 O, was 5 O) 3.65 18.0 -10.6 -10.9 -11.2 0.79", "O 144 (InGa2) 3.75 5.03 4.24 3.85 4.49 0.84", "O 128 (In2Ga) 3.82 4.43 4.77 4.42 5.01 0.12"]}, "run_times": ["r²SCAN ground state, with core levels and field gradients, in VASP, 2 runs (167 to 168 atoms): 822 to 847 s each on 16 vCPUs (AMD EPYC).", "LAK ground state, with core levels and field gradients, in VASP (167 atoms): 948 s on 16 vCPUs (AMD EPYC).", "HSE06 ground state, with core levels and field gradients, in VASP (167 atoms): 2,850 s on 16 vCPUs (Intel Xeon)."]}